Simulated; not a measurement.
{"step": "MoO2Cl2* → MoO2Cl* + Cl*", "covered_by": "O*, 12 in the cell, or 10.8 a nm²", "face": "Mo(321)", "about": "Part of a network of reactions for the thermal atomic layer deposition of Mo on itself. The slab was cut from the crystal at rev-vdW-DF2's lattice (a = 3.149 Å), and is 8.2 Å thick, with its lowest 45% of atoms held. It has narrow (110) terraces, between close-packed steps. In rev-vdW-DF2's tests of this slab with Cl, CO and an adatom, a finer k-mesh than the energies' moved an energy of adsorption by up to 0.02 eV (0.9%), a wider cell (where the site was the same) by 0.010 eV (0.5%), and more held layers by 0.007 eV (0.4%), where the percentages are of those energies' mean size.", "method": "Plane-wave PAW DFT in our DFT code. rev-vdW-DF2 made the structures and vibrations, from starts that learned potentials proposed, and r²SCAN+rVV10, optB88-vdW and RPBE are single points on those structures. optB88-vdW is close kin to rev-vdW-DF2, so their agreement shows little. RPBE has no dispersion, so it binds large fragments too weakly, to the slab and to each other. A star marks what is adsorbed. Energies are electronic, with no zero-point energy unless they say so. PET-MAD ran with D3 dispersion. The slab is Mo66, with its lowest 30 atoms held, in a cell of 1.11 nm² by 22.5 Å, with a dipole correction. Its k-mesh is 2×2 shifted for structures and 3×3 for energies, which are extrapolated from a Gaussian smearing of 0.2 eV. Each energy had a search for lower electronic states. rev-vdW-DF2's also tested for a magnet, and the other methods have spin only where it found one. In a bond or a structure the slab's atoms are marked (s) and the layer's (l), and z is from the slab's highest atom under the layer alone. Atoms count as bonded within 1.22 times the sum of their covalent radii plus 0.1 Å, and hollows of different stacking aren't told apart. Wavenumbers are with the slab held still, so by the reduced mass the stretch of a bond to one of its atoms is too low, by up to about half where that atom is much the lighter. The layer is held still too, so the stretch of a heavy atom's bond to one of its light atoms can be several times too low. The layer's copies are spectators, and whatever the equation names is added to them. Every structure has that same count, which stay whole on the slab but are arranged anew, and its energy is taken against the layer alone, as its own search arranged it, which needn't be the lowest way. What is added can squeeze the spectators into the rest of a small cell, which can cost more than on a wide face at this coverage. Only a metal atom that is added, bare or in a complex, may bond to spectators, and not if one of its ligands is their like. Any other bond to one counts as another species, and so as another step. Whether such a layer would form, or last at a process's temperature, isn't tested here. Each reactant and product is at its lowest found, in a cell of its own with the whole layer. But MoO2Cl2* was sought by landing the free molecule, so a lower form may lie behind a barrier. A path may pass through such a form, and the values still count from the given one.", "the_layer_alone_in_rev-vdW-DF2": {"copies_by_their_bonds": {"O to 3 Mo": 12}}, "search": "The learned potential PET-MAD began 18 scans and 40 guesses with the bonds half made, tried tops in 64 further arrangements of the spectators, and refined the lowest. DFT tried 1 of its lowest paths, and a lower one may exist. Moves between sites, of the spectators too, are taken to be faster than the step.", "known_errors": ["Against 15 barriers of small molecules on Ru, Rh, Ir and NiAl, derived from measurements (three are those of functionals that match molecular beams, one of them RPBE), the mean absolute error was 0.41 eV (46% of the mean size) in rev-vdW-DF2, 0.50 (55%) in r²SCAN+rVV10, 0.35 (39%) in optB88-vdW and 0.16 (18%) in RPBE. On average rev-vdW-DF2 put the 7 from the gas 0.56 eV (77%) too low, the 5 splittings on the surface 0.29 eV (31%) too low and the 3 recombinations 0.28 eV (22%) too high. In rev-vdW-DF2, 29 differences between them of over 0.2 eV (0.87 on average) were 58% off, and 86% had the right sign. So rev-vdW-DF2 missed our pass mark (0.2 eV and 25%, with differences under 50% off and 85% right in sign). RPBE met it. Trends between faces are barely tested. No measured case had a halogen, a precursor or a large ligand, or was on Mo or a silicide.", "In all 26 whole reactions that were checked against tabulated enthalpies (of metal halides, carbonyls and RuO₄), all four methods put the way from the gaseous precursor to the film too far uphill, by a mean 1.6 to 1.9 eV a molecule (47% to 57% of the mean size). Their spread doesn't show this error, and how it's shared among the steps is unknown.", "That check is of clean faces. Among spectators only two values were checked, water's binding among O on Ru and CO's barrier to burning among O on Rh (with 0.44 of a layer, against the measured 0.5), and the mean absolute error was 0.18 eV (20% of the mean size) in rev-vdW-DF2, 0.33 (37%) in r²SCAN+rVV10, 0.18 (21%) in optB88-vdW and 0.27 (30%) in RPBE. These are too few for a pass.", "A lower arrangement may exist. A fragment that is no step's reactant has seldom had such a start.", "Of 161 random states and tops on covered faces, a search twice as long from another seed found one lower by over 0.1 eV for 29 (18%), by 1.12 eV at most, and only a higher one for 25. It found one for 1 of the 2 that had none.", "In 14 random cases with no spin in the narrower cells, VASP's r²SCAN+rVV10 gave the saddles' heights over their two ends within 0.008 eV of this program's on average (1.0% of their mean size), and 0.04 eV at worst."], "outcome": "The top is a saddle that was converged on DFT's forces, with a negative curvature along its mode. DFT relaxations from its two sides gave the structures before and after it. Those could stop at 0.05 eV/Å, so either may be a shelf and no true minimum.", "top_above_the_reactants_eV": {"covered": {"rev-vdW-DF2": 0.18, "r²SCAN+rVV10": 0.21, "optB88-vdW": 0.18, "RPBE": 0.04, "range": "0.17 eV, 111% of their mean size (0.03 eV without RPBE)"}}, "top_above_the_free_molecule_eV": {"covered": {"rev-vdW-DF2": -2.45, "r²SCAN+rVV10": -2.88, "optB88-vdW": -2.44, "RPBE": -0.3, "range": "2.58 eV, 128% of their mean size (0.44 eV without RPBE)", "signs": "agree"}}, "entrance": "PET-MAD pressed the molecule through the layer onto the slab and lifted it off in several ways, and DFT relaxed only the highest point of the lowest one or two, with the height of its centre held and springs that keep its bonds from stretching far, which can raise it. A point whose layer then moved by over 0.8 Å is passed over, so the easiest way in may be lower. It lay 3.9 Å from the slab, and at 0.35 eV against the free molecule in rev-vdW-DF2. It was still 2.8 Å above the layer there, so that energy probably comes from bending the molecule or rearranging the layer, which weren't told apart. It may be a real cost of getting ready to bind, or may be the search's.", "rates": {"about": "By transition-state theory, at kT/h over the highest in free energy of the top and the two sides, with no tunnelling, diffusion or count of equivalent paths. Where two fragments meet, a constant is per site, and is to be multiplied by both coverages. The adsorbate's atoms vibrate harmonically on a rigid slab, with imaginary modes and those under 50 cm⁻¹ raised to that, which understates the entropy of what is loosely bound. They leave out the layer's own vibrations and the entropy of its arrangements. The products apart have no energy here, so no rise to them is counted.", "°C": [200, 300, 400], "forward": {"rev-vdW-DF2_zero_point_change_to_the_top_eV": -0.02, "rev-vdW-DF2_prefactor_over_the_top_at_300_°C_per_s": "6.2e+12", "log10_rate_constant_per_s": {"rev-vdW-DF2": [11.0, 11.3, 11.6], "r²SCAN+rVV10": [10.8, 11.1, 11.4], "optB88-vdW": [11.1, 11.4, 11.6], "RPBE": [12.5, 12.6, 12.6], "range": [1.7, 1.5, 1.2], "range_without_RPBE": [0.3, 0.3, 0.2]}}, "from_the_gas": {"about": "Of an ideal gas that is trapped at every collision, and then either leaves or takes this step, on 15 sites a nm². It assumes a free way to where the path begins, which may be a ready hole in the layer, so the real chance may be orders of magnitude lower.", "collisions_per_site_and_s_at_10_Pa": [5700.0, 5200.0, 4800.0], "log10_chance_per_collision_if_the_way_in_is_free": {"rev-vdW-DF2": [0.0, 0.0, 0.0], "r²SCAN+rVV10": [0.0, 0.0, 0.0], "optB88-vdW": [0.0, 0.0, 0.0], "RPBE": [-3.8, -4.2, -4.5], "range": [3.8, 4.2, 4.5], "range_without_RPBE": [0.0, 0.0, 0.0]}}}, "in_rev-vdW-DF2": {"apart": {"MoO2Cl2*": "Mo to 4 Mo; Cl to 2 Mo (×2); O to 2 Mo (×2)"}, "along_the_path": {"before": {"eV_against_the_top_on_the_structures_mesh": -0.18, "parting_Mo1–Cl3_Å": 2.47, "bonded": "Mo to 5 Mo; Cl to 2 Mo (×2); O to 3 Mo (×2)"}, "top": {"eV_against_the_top_on_the_structures_mesh": 0.0, "parting_Mo1–Cl3_Å": 2.53, "bonded": "Mo to 5 Mo; Cl to 2 Mo (×2); O to 2 Mo; O to 3 Mo"}, "after": {"eV_against_the_top_on_the_structures_mesh": -0.71, "parting_Mo1–Cl3_Å": 3.5, "bonded": "Mo to 6 Mo; Cl to 3 Mo; Cl to 2 Mo; O to 2 Mo; O to 3 Mo"}}, "at_the_top": {"bonds_to_the_slab_Å": {"Mo1–Mo(s)": [2.6, 2.76, 2.85, 2.92, 3.2], "Cl2–Mo(s)": [2.54, 2.63], "Cl3–Mo(s)": [2.5, 2.69], "O4–Mo(s)": [1.93, 2.19], "O5–Mo(s)": [2.05, 2.06, 2.19]}, "own_bonds_Å": {"Mo1–Cl2": 2.51, "Mo1–Cl3": 2.53, "Mo1–O4": 1.98, "Mo1–O5": 2.17}, "bader_charge_e": -2.07, "bader_charges_e": {"Mo1": 1.01, "Cl2": -0.47, "Cl3": -0.48, "O4": -1.06, "O5": -1.07}, "work_function_eV": {"the_layer_alone": 5.36, "with_it": 5.97}, "wavenumbers_cm-1": "40i 99 136 155 173 181 221 242 251 270 319 376 493 503 617", "to_the_nearest_spectators_Å": ["O5–O(l) 2.72", "O4–O(l) 2.75", "O5–O(l) 2.83"], "structure_Å": "Mo1 0.00 0.00 0.73; Cl2 2.42 -0.20 1.33; Cl3 -0.13 -2.22 1.94; O4 -1.95 -0.30 0.96; O5 0.90 1.97 0.57; Mo(s) 0.65 -1.60 -1.63; Mo(s) -1.28 0.27 -1.70; Mo(s) -0.30 2.74 -0.90; Mo(s) 1.75 0.89 -0.97; Mo(s) -1.62 -2.20 -0.08; Mo(s) 3.50 -1.05 -0.80; Mo(s) 0.47 -4.05 0.07; Mo(s) -3.70 -0.44 0.15; Mo(s) 2.49 3.39 0.06; O(l) -0.98 3.94 0.56; O(l) -4.45 0.69 1.50; O(l) 1.68 4.56 1.41"}}, "notes": ["On the clean face's lowest proposed path DFT found no saddle, as it only falls towards the products, so there is no top to compare.", "Past the top further bonds part, to give MoO2* + 2 Cl*, so the path doesn't end at the equation's products."], "doubts": ["Some of these results are doubtful; see the notes after them."], "notes_on_the_results": {"doubts": ["In rev-vdW-DF2 1 of 4 starts of MoO2Cl2* didn't stay as they were. The lowest of those became MoO2* + 2 Cl*, 0.48 eV below the given state, which may be short-lived.", "In rev-vdW-DF2 2 of 5 starts of MoO2Cl2* on the clean face didn't stay as they were. The lowest of those became MoO2Cl* + Cl*, 0.04 eV above the given state, which may be short-lived.", "On PET-MAD 71 of 112 starts of MoO2Cl2* on the clean face broke up, so it may split as it lands. Its state is only the lowest that stayed whole."]}, "run_times": ["a search for a fragment's layers with the learned potential PET-MAD (92 atoms): 1,956 s on 16 vCPUs (AMD EPYC).", "anneals by molecular dynamics, and relaxations with a learned potential, and not DFT (78 atoms): 146 s on one shared H100.", "relaxations with a learned potential, and not DFT (78 atoms): 1 s on one shared H100.", "rev-vdW-DF2 relaxation of a slab in our DFT code, 5 runs (78 atoms): 87 to 197 s each on 16 vCPUs (AMD EPYC).", "rev-vdW-DF2 single point on a slab in our DFT code, with a search for lower electronic states, 4 runs (78 to 83 atoms): 37 to 621 s each on 16 vCPUs (AMD EPYC, Intel Xeon).", "a search for a fragment's poses with the learned potential PET-MAD (71 atoms): 1,228 s on 16 vCPUs (AMD EPYC).", "a search for a step's saddles with the learned potential PET-MAD, 2 runs (71 to 83 atoms): 503 to 1,361 s each on 16 vCPUs (AMD EPYC, Intel Xeon).", "a search for a fragment's poses among spectators with the learned potential PET-MAD (83 atoms): 671 s on 16 vCPUs (AMD EPYC).", "rev-vdW-DF2 search for a saddle and its ends in our DFT code, with the learned potential PET-MAD choosing the steps (83 atoms): 690 s on 16 vCPUs (Intel Xeon).", "r²SCAN+rVV10 single point on a slab in our DFT code, with a search for lower electronic states, 2 runs (78 to 83 atoms): 135 to 202 s each on 16 vCPUs (AMD EPYC, Intel Xeon).", "optB88-vdW single point on a slab in our DFT code, with a search for lower electronic states, 2 runs (78 to 83 atoms): 77 to 79 s each on 16 vCPUs (AMD EPYC).", "RPBE single point on a slab in our DFT code, with a search for lower electronic states, 2 runs (78 to 83 atoms): 60 to 140 s each on 16 vCPUs (AMD EPYC, Intel Xeon).", "rev-vdW-DF2 force constants of an adsorbate by finite differences in our DFT code (83 atoms): 491 s on 16 vCPUs (AMD EPYC)."]}